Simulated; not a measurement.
{"formula": "GeO2", "space_group": "P3_121", "property": "a dopant's or impurity's charge states, levels and formation energy", "of": {"defect": "C on Ge's site"}, "series": ["Guests on Ge's site in GeO2 (P3_121)", "C on Ge's site in different crystals"], "results": {"r²SCAN": {"method": {"name": "r²SCAN supercell at one k-point, searched from several starting structures in PBEsol, corrected for its size, and set against HSE06's band edges, with the energies of the states that are stable or nearly so from a larger supercell of 162 atoms", "program": "VASP 6.6.1 for the supercells and the alignment of the band edges, and our DFT code for the host's permittivities, gap in HSE06 and competing phases, with our own scripts for the search, the relaxations and the size correction", "known_error": "As it's run here, against 16 measured levels of s and p elements on a site (12 in Si or Ge), this method was 0.09 eV off on average, or 7% of the gap (34% at worst), where guessing mid-gap is 31% off. That passed our mark. It gave no value for 2 more. The tests of the method as it's run here weren't blind: the calculation, and our rules for which values count, were refined after results on those cases had been seen, though nothing was fitted to them. Formation energies were checked only for 8 interstitial 3d metals in Si, and were 0.43 eV (16%) from measured ones on average, and mostly too low.", "formation_energies": "They are VASP's, all raised by 0.18 eV, which is our DFT code's difference from it on single points at a charge of 0, each with its own elements. That is because VASP's PAW files here are lighter. At a charge of +2 the shifted energy still lies about 0.18 eV above our DFT code's."}, "values": {"host_band_gap_in_HSE06_eV": 5.49, "stable_charges": [0], "further_charges_may_be_stable": true, "transition_levels": [], "formation_energy_with_fermi_level_at_valence_band_top_eV": {"0": 1.92, "-2": 13.84}, "formation_energy_with_fermi_level_in_mid_gap_eV": 1.92, "growth_for_these_energies": {"favours_the_defect": "most", "chemical_potentials_from_elements_at_0_K_eV": {"C": -1.89, "Ge": -3.08}, "in_equilibrium_with": ["solid CO₂ from the Materials Project"]}}, "bader_charges": {"method": "Bader's partition of r²SCAN's density in our DFT code, on VASP's structures and spins, in units of e. They are usually much smaller than formal charges.", "by_the_cell's_charge": {"+3": {"guest": 2.43, "atom_that_it_replaces": 2.53, "nearest_neighbours": [{"element": "O", "count": 3, "mean_charge": -1.23, "in_the_perfect_crystal": -1.27}]}, "+2": {"guest": 2.42, "atom_that_it_replaces": 2.53, "nearest_neighbours": [{"element": "O", "count": 3, "mean_charge": -1.05, "in_the_perfect_crystal": -1.27}]}, "+1": {"guest": 2.45, "atom_that_it_replaces": 2.53, "nearest_neighbours": [{"element": "O", "count": 3, "mean_charge": -1.25, "in_the_perfect_crystal": -1.27}]}, "0": {"guest": 2.22, "atom_that_it_replaces": 2.53, "nearest_neighbours": [{"element": "O", "count": 4, "mean_charge": -1.19, "in_the_perfect_crystal": -1.27}]}}}, "second_code": {"method": "Our DFT code repeated the stable states in r²SCAN as single points on VASP's structures and spins, with its own PAW files and its own energies of the elements. It then searched each for a lower electronic state, with the spin free and the atoms held. The structures, the band edges, any change in a larger supercell and any hydrogen-like estimate are taken from the first calculation, so those aren't checked.", "formation_energy_from_the_elements_in_mid_gap": {"VASP_eV": 2.93, "dft_eV": 3.12, "difference_as_percent": 6.2}, "search_by_charge": {"+3": "It found no state more than 0.05 eV lower.", "+2": "It found no state more than 0.05 eV lower.", "+1": "It found no state more than 0.05 eV lower.", "0": "It found no state more than 0.05 eV lower."}}}, "HSE06": {"method": {"name": "HSE06 supercell at one k-point, with the atoms relaxed from where r²SCAN left them after a search in PBEsol, and corrected for its size, with r²SCAN's changes of energy in a larger supercell of 162 atoms", "program": "Our DFT code, after the semilocal runs in VASP 6.6.1, with our own scripts for the search, the relaxations and the size correction", "known_error": "As it's run here, against 18 measured levels of s and p elements on a site (13 in Si or Ge), this method was 0.08 eV off on average, or 9% of the gap (36% at worst), and mostly too high, where guessing mid-gap is 32% off. That passed our mark. The tests of the method as it's run here weren't blind: the calculation, and our rules for which values count, were refined after results on those cases had been seen, though nothing was fitted to them."}, "values": {"host_band_gap_eV": 5.59, "stable_charges": null, "transition_levels": [{"charges": "+2/+1", "above_valence_band_eV": null, "below_conduction_band_eV": null}, {"charges": "+1/0", "above_valence_band_eV": null, "below_conduction_band_eV": null}]}, "second_code": {"method": "For a random sample, VASP repeated this study in HSE06 with its own PAW files, from the same structures of r²SCAN's, which it relaxed. It shares the host's gap, the step from the supercell's k-point to the valence-band top, the permittivity and r²SCAN's changes in a larger supercell. It tried only the spins that r²SCAN had, and made no search for a lower state.", "formation_energy_from_the_elements_in_mid_gap": {"dft_eV": 2.83, "VASP_eV": 2.49, "difference_as_percent": -12.0}}}, "DD-RSH-CAM": {"method": {"name": "DD-RSH-CAM supercell at one k-point, with the atoms relaxed from where r²SCAN left them after a search in PBEsol, and corrected for its size, with r²SCAN's changes of energy in a larger supercell of 162 atoms", "program": "Our DFT code, after the semilocal runs in VASP 6.6.1, with our own scripts for the search, the relaxations and the size correction", "known_error": "As it's run here, against 16 measured levels of s and p elements on a site (13 in Si or Ge), this method was 0.10 eV off on average, or 10% of the gap (42% at worst), and mostly too high, where guessing mid-gap is 31% off. That passed our mark. It gave no value for 2 more. The tests of the method as it's run here weren't blind: the calculation, and our rules for which values count, were refined after results on those cases had been seen, though nothing was fitted to them."}, "values": {"host_band_gap_eV": 8.38, "stable_charges": null, "transition_levels": [{"charges": "+2/+1", "above_valence_band_eV": null, "below_conduction_band_eV": null}, {"charges": "+1/0", "above_valence_band_eV": null, "below_conduction_band_eV": null}, {"charges": "0/-2", "above_valence_band_eV": null, "below_conduction_band_eV": null}]}, "second_code": {"method": "For a random sample, VASP repeated this study in DD-RSH-CAM with its own PAW files, from the same structures of r²SCAN's, which it relaxed. It shares the host's gap, the step from the supercell's k-point to the valence-band top, the permittivity and r²SCAN's changes in a larger supercell. It tried only the spins that r²SCAN had, and made no search for a lower state."}}}, "agreement": "This defect has settled charges or levels only in r²SCAN, so no other functional confirms them.", "formation_energy_from_the_elements_in_mid_gap": {"about": "The guest comes from its element at 0 K, and any atom that it replaces returns to its own, so no compound limits their chemical potentials. The Fermi level is in the middle of HSE06's gap, and each method has its own lowest charge there. The elements have r²SCAN's structures and magnetic orders in each method, but for weak moments and moves worth under 0.05 eV, and any change that r²SCAN found in a larger supercell is added in each. Unless it's noted otherwise, the r²SCAN and rev-vdW-DF2 values are VASP's, shifted by our DFT code's difference from it on single points in r²SCAN. The HSE06 value comes from the same code and supercells as its levels, with no dispersion forces. The rev-vdW-DF2 value comes from single points in VASP on r²SCAN's structures and spins, at each charge within 0.5 eV of the lowest in r²SCAN. HSE06's and rev-vdW-DF2's formation energies haven't been checked against measurements.", "r²SCAN": {"program": "VASP, shifted towards our DFT code", "charge": 0, "energy_eV": 3.12}, "HSE06": {"program": "our DFT code", "charge": 0, "energy_eV": 2.83, "by_charge_with_fermi_level_at_valence_band_top_eV": {"0": 2.83}}, "rev-vdW-DF2": {"program": "VASP, shifted towards our DFT code", "charge": 0, "energy_eV": 2.56}, "agreement": {"on_the_sign": "they agree", "spread_eV": 0.56, "spread_as_percent_of_the_mean_size": 20}}, "explaining_quantities": {"about": "These are for the first supercell, and the charges that came out stable, except those whose energy is only an estimate. Each functional relaxes from the last one's structure, and stops once it's predicted to gain under 8 meV more (16 in r²SCAN, after its first step), so distances may be a few hundredths of an Å off its own minimum, or still the last one's. One k-point can split bonds that should be equal, by as much as 6% for a soft centre in a narrow gap, and so a splitting of that size doesn't show a real distortion. A guest's move off its site may be false too. Orbitals are Kohn–Sham ones at the supercell's one k-point, which misses the band edges, and count from that functional's own valence-band top with no correction for the cell's charge, so they aren't transition levels. The nearest atoms needn't all be bonded.", "host_band_edges_on_r²SCAN's_structure_with_the_mean_potentials_aligned": {"r²SCAN": {"valence_band_top_eV": 0.0, "conduction_band_bottom_eV": 4.24}, "HSE06": {"valence_band_top_eV": -0.88, "conduction_band_bottom_eV": 4.61}}, "host_static_permittivity_in_r²SCAN_principal_values": [5.9, 5.9, 6.0], "r²SCAN": {"moments_and_shares": "within VASP's atomic spheres", "nearest_atoms_of_the_replaced_atom_Å": {"O": [1.76, 1.76, 1.77, 1.77]}, "by_charge": {"+3": {"is_settled": false, "nearest_atoms_Å": {"O": [1.28, 1.28, 1.29], "Ge": [2.74]}, "guest_off_its_site_Å": 0.68, "largest_move_of_a_host_atom_Å": 2.08, "the_cell's_moment_μB": 1, "moment_on_the_guest_μB": 0.0, "highest_filled_orbital": {"eV": 0.24, "percent_on_the_guest": 0}, "lowest_empty_orbital": {"eV": 1.84, "percent_on_the_guest": 0}}, "+2": {"is_settled": false, "nearest_atoms_Å": {"O": [1.27, 1.27, 1.3, 2.28]}, "guest_off_its_site_Å": 0.81, "largest_move_of_a_host_atom_Å": 2.36, "the_cell's_moment_μB": 0, "highest_filled_orbital": {"eV": 0.35, "percent_on_the_guest": 1}, "lowest_empty_orbital": {"eV": 4.37, "percent_on_the_guest": 0}}, "+1": {"is_settled": false, "nearest_atoms_Å": {"O": [1.28, 1.28, 1.29, 2.57]}, "guest_off_its_site_Å": 0.68, "largest_move_of_a_host_atom_Å": 0.53, "the_cell's_moment_μB": 1, "moment_on_the_guest_μB": 0.0, "highest_filled_orbital": {"eV": 0.14, "percent_on_the_guest": 0}, "lowest_empty_orbital": {"eV": 1.96, "percent_on_the_guest": 0}}, "0": {"nearest_atoms_Å": {"O": [1.39, 1.39, 1.4, 1.4]}, "guest_off_its_site_Å": 0.12, "largest_move_of_a_host_atom_Å": 0.47, "the_cell's_moment_μB": 0, "highest_filled_orbital": {"eV": 0.36, "percent_on_the_guest": 0}, "lowest_empty_orbital": {"eV": 4.54, "percent_on_the_guest": 0}}}}, "HSE06": {"moments_and_shares": "Hirshfeld's and Voronoi's, in our DFT code", "nearest_atoms_of_the_replaced_atom_Å": {"O": [1.74, 1.74, 1.74, 1.74]}, "by_charge": {"+3": {"is_settled": false, "nearest_atoms_Å": {"O": [1.27, 1.28, 1.29], "Ge": [2.74]}, "guest_off_its_site_Å": 0.65, "largest_move_of_a_host_atom_Å": 2.12, "the_cell's_moment_μB": 1, "moment_on_the_guest_μB": 0.0, "highest_filled_orbital": {"eV": 0.2, "percent_on_the_guest": 0}, "lowest_empty_orbital": {"eV": 3.54, "percent_on_the_guest": 0}}, "+2": {"is_settled": false, "nearest_atoms_Å": {"O": [1.25, 1.26, 1.3, 2.26]}, "guest_off_its_site_Å": 0.78, "largest_move_of_a_host_atom_Å": 2.34, "the_cell's_moment_μB": 0, "highest_filled_orbital": {"eV": 0.28, "percent_on_the_guest": 2}, "lowest_empty_orbital": {"eV": 5.92, "percent_on_the_guest": 1}}, "+1": {"is_settled": false, "nearest_atoms_Å": {"O": [1.27, 1.28, 1.28, 2.57]}, "guest_off_its_site_Å": 0.7, "largest_move_of_a_host_atom_Å": 0.53, "the_cell's_moment_μB": 1, "moment_on_the_guest_μB": 0.0, "highest_filled_orbital": {"eV": 0.06, "percent_on_the_guest": 0}, "lowest_empty_orbital": {"eV": 3.56, "percent_on_the_guest": 0}}, "0": {"is_settled": false, "nearest_atoms_Å": {"O": [1.38, 1.38, 1.39, 1.4]}, "guest_off_its_site_Å": 0.12, "largest_move_of_a_host_atom_Å": 0.44, "the_cell's_moment_μB": 0, "highest_filled_orbital": {"eV": 0.32, "percent_on_the_guest": 1}, "lowest_empty_orbital": {"eV": 6.11, "percent_on_the_guest": 0}}}}, "DD-RSH-CAM": {"moments_and_shares": "Hirshfeld's and Voronoi's, in our DFT code", "nearest_atoms_of_the_replaced_atom_Å": {"O": [1.71, 1.71, 1.72, 1.72]}, "by_charge": {"+4": {"is_settled": false, "nearest_atoms_Å": {"O": [1.22, 1.25, 1.33, 2.25]}, "guest_off_its_site_Å": 1.09, "largest_move_of_a_host_atom_Å": 3.58, "the_cell's_moment_μB": 0, "highest_filled_orbital": {"eV": 0.34, "percent_on_the_guest": 0}, "lowest_empty_orbital": {"eV": 8.6, "percent_on_the_guest": 2}}, "+3": {"is_settled": false, "nearest_atoms_Å": {"O": [1.25, 1.27, 1.27], "Ge": [2.72]}, "guest_off_its_site_Å": 0.69, "largest_move_of_a_host_atom_Å": 2.18, "the_cell's_moment_μB": 1, "moment_on_the_guest_μB": 0.0, "highest_filled_orbital": {"eV": 0.23, "percent_on_the_guest": 0}, "lowest_empty_orbital": {"eV": 6.73, "percent_on_the_guest": 0}}, "+2": {"is_settled": false, "nearest_atoms_Å": {"O": [1.24, 1.25, 1.28, 2.23]}, "guest_off_its_site_Å": 0.81, "largest_move_of_a_host_atom_Å": 2.38, "the_cell's_moment_μB": 0, "highest_filled_orbital": {"eV": 0.23, "percent_on_the_guest": 2}, "lowest_empty_orbital": {"eV": 8.73, "percent_on_the_guest": 1}}, "+1": {"is_settled": false, "nearest_atoms_Å": {"O": [1.26, 1.27, 1.27, 2.56]}, "guest_off_its_site_Å": 0.71, "largest_move_of_a_host_atom_Å": 0.54, "the_cell's_moment_μB": 1, "moment_on_the_guest_μB": 0.0, "highest_filled_orbital": {"eV": 0.01, "percent_on_the_guest": 0}, "lowest_empty_orbital": {"eV": 7.2, "percent_on_the_guest": 0}}, "0": {"is_settled": false, "nearest_atoms_Å": {"O": [1.36, 1.36, 1.37, 1.38]}, "guest_off_its_site_Å": 0.12, "largest_move_of_a_host_atom_Å": 0.43, "the_cell's_moment_μB": 0, "highest_filled_orbital": {"eV": 0.32, "percent_on_the_guest": 1}, "lowest_empty_orbital": {"eV": 8.94, "percent_on_the_guest": 0}}, "-2": {"is_settled": false, "nearest_atoms_Å": {"O": [1.19, 1.31, 1.33], "Ge": [2.57]}, "guest_off_its_site_Å": 1.12, "largest_move_of_a_host_atom_Å": 1.36, "the_cell's_moment_μB": 0, "highest_filled_orbital": {"eV": 4.82, "percent_on_the_guest": 2}, "lowest_empty_orbital": {"eV": 9.13, "percent_on_the_guest": 0}}}}}, "structure": {"host": {"relaxed_in": "r²SCAN", "relaxed_by": "our DFT code", "cell": {"a": 4.988, "c": 5.674}, "sites": [["Ge", "3a", 0.4511, 0, "1/3"], ["O", "6c", 0.093, 0.6968, 0.4232]], "starting_structure": "a measured one from the Crystallography Open Database"}, "defect_in_r²SCAN": {"supercell_vectors_Å": [[-4.988, -8.639, 0.0], [-9.975, 0.0, 0.0], [0.0, 0.0, -11.349]], "the_16_nearest_atoms_from_the_guest_by_charge_Å": {"+3, not settled": [["O", 0.36, -0.75, -0.97], ["O", -0.98, 0.82, -0.18], ["O", 0.59, -0.04, 1.15], ["Ge", 0.95, 1.53, 2.07], ["Ge", -1.17, 2.01, -1.59], ["O", 0.67, 2.64, 0.72], ["Ge", 1.21, -2.31, -1.46], ["O", 0.51, 2.38, -2.05], ["O", 1.04, -3.37, -0.09], ["O", 3.4, 0.99, -0.25], ["O", -2.14, -2.06, -1.97], ["O", -2.05, 1.23, -2.89], ["O", 3.38, -1.71, 0.75], ["O", -2.35, 1.31, 2.8], ["O", 2.6, 1.29, 2.64], ["O", 0.54, 0.16, -3.91]], "+2, not settled": [["O", 0.88, -0.72, -0.55], ["O", 0.08, 0.38, 1.21], ["O", -1.02, 0.25, -0.77], ["O", -1.79, 1.36, -0.34], ["Ge", 0.75, 1.91, 1.97], ["Ge", 1.01, -2.21, -1.64], ["O", 0.61, 2.94, 0.57], ["O", 0.55, -3.29, -0.35], ["O", 3.15, 1.17, -0.3], ["O", 0.06, 2.58, -2.29], ["Ge", -1.63, 2.43, -1.85], ["O", 3.2, -1.62, 0.59], ["O", -2.4, -1.82, -2.17], ["O", 2.35, 1.46, 2.55], ["O", 2.63, -1.86, -2.18], ["O", -2.55, 1.48, 2.62]], "+1, not settled": [["O", -0.58, -1.14, 0.11], ["O", -0.55, 0.87, -0.77], ["O", 1.06, 0.22, 0.7], ["O", 1.45, -0.67, -2.02], ["O", -1.43, 1.34, 1.96], ["Ge", -0.42, -2.48, 1.4], ["Ge", 1.88, 1.75, 1.35], ["Ge", -0.46, 1.96, -2.26], ["O", 1.78, 2.89, 0.03], ["O", 1.24, -2.73, 1.85], ["O", -1.33, -1.89, 2.78], ["O", 1.19, 2.19, -2.77], ["O", -1.27, -2.01, -2.89], ["O", 1.05, 2.29, 2.79], ["Ge", -3.09, 1.6, 1.43], ["O", -3.69, 0.04, 0.9]], "0": [["O", -0.81, -1.08, 0.32], ["O", -0.82, 1.07, -0.32], ["O", 0.79, -0.3, -1.11], ["O", 0.79, 0.31, 1.11], ["Ge", 1.41, -1.87, -1.72], ["Ge", -0.86, 2.15, -1.76], ["Ge", -0.85, -2.15, 1.76], ["Ge", 1.42, 1.87, 1.73], ["O", 1.34, -3.09, -0.47], ["O", 1.34, 3.1, 0.47], ["O", -1.89, -1.64, -2.45], ["O", -1.89, 1.65, 2.45], ["O", 0.74, 2.55, -2.37], ["O", 0.74, -2.55, 2.37], ["O", -1.79, 1.51, -3.12], ["O", -1.79, -1.51, 3.12]]}}}, "notes": {"on all the methods": ["Charges from +4 to −2 were calculated, in a supercell of 72 atoms whose images lie 10.0 Å apart. There, at one mean-value k-point, away from Γ, VASP relaxed 96 defect structures with PBEsol, and then, with r²SCAN, the best at each charge that the defect held. A relaxation stops, often at its first step in the second functional, once it is predicted to gain under 4 meV more in the first or 8 meV in the second (16 after its first step), and that gain is counted. One that runs out of steps may have up to 50 meV left. The size correction (after Kumagai and Oba) uses a static permittivity of 5.9 to 6.0 by axis. Of the structures in PBEsol, 40 began from random distortions, at charges of +3, +2, +1 and 0, and 19 of these came to no usable end. Where PBEsol left other forms near the best there, the lowest few were relaxed in r²SCAN too. Last, eleven in PBEsol began from the best structure of a nearby charge, which led to a lower state at a charge of +4 and +3. That stage, with its finds carried to nearby charges, lowered the first supercell's own state by 1.25 eV at +4, 0.53 eV at +3 and 0.48 eV at +1. Since the first supercell's size can decide between close structures, three more of them, at charges of +3 and +2, were relaxed in r²SCAN in a larger one too. So was one that came of relaxing a winner's structure at a nearby charge in the first supercell, at a charge of +2. For the charge +3 such a structure lies 0.46 eV (8% of HSE06's gap) below the earlier choice there, and 0.71 eV above it in the first supercell. It takes that one's place in both cells. A structure that was replaced didn't go on to the hybrids, in which it could be the lower.", "An electron that might trap itself beside it wasn't sought.", "This C has no valence electron left to give once the defect's charge is 0, so at +2 the further holes are on the host's atoms.", "At a charge of +4 the larger supercell changed the energy by far more than is usual, so the two cells may have relaxed to different structures, and the energies and levels there are less sure.", "Only the nearest neighbours are listed, so longer bonds may be left out.", "Every value leaves out spin–orbit coupling, which in r²SCAN hardly changes the host's gap.", "The host was relaxed with its symmetry kept. On a coarser k-mesh that both codes took, VASP's gap with the supercell's PAW files differs from our DFT code's in HSE06 by −0.032 eV (−0.6%), and in DD-RSH-CAM by −0.039 eV (−0.5%).", "DD-RSH-CAM's share of exact exchange comes from the electronic permittivity in r²SCAN, and wasn't made self-consistent. Fitted to the screening in the random-phase approximation on r²SCAN's bands, its inverse range is 1.37 Å⁻¹.", "The search can still miss a lower structure. In 91 settled defects of a random sample, twelve further random starting structures at each charge that they held lowered the least energy at some Fermi level by over 0.1 eV in 11, in r²SCAN's first supercell. The median of those falls was 0.4 eV (17% of the gap), and the largest 1.9 eV. Counting unstable charges too, 27 of 424 states fell by over 0.1 eV. This record's values include no such further random structures.", "At a charge of +1, the search's last stage replaced its earlier state, for a gain of under 0.5 eV. That earlier state could still be the lower in a larger supercell or a hybrid.", "To scale any error here, 0.1 eV is 1.8% of this crystal's gap in HSE06. The tests and other runs of ours that the methods' notes cite mostly used earlier builds of the programs."], "on r²SCAN": ["Aligned by the mean electrostatic potential, HSE06's valence-band top lies 0.88 eV below r²SCAN's, and its conduction-band bottom 0.37 eV above r²SCAN's, whose gap is 4.24 eV with the supercell's settings. Unless it is said below, a deep level stays put while those edges move, so its depth changes by that edge's shift.", "With r²SCAN, VASP also relaxed the states that are stable or nearly so in a larger supercell, of 162 atoms whose images lie 14.3 Å apart, and corrected them likewise. That changed their energies by +1.34 eV at +4, +0.02 eV at +3, +0.28 eV at +2, −0.01 eV at +1, −0.04 eV at +1 with the hole trapped and −0.05 eV at 0. The results include those changes, while the structures and the relaxation that follows a capture are the first cell's. Any other charge takes the change of the nearest one that was repeated without a trapped carrier, or of that one's earlier structure where the larger cell chose another. Counting from the valence-band top, and with the structures that the larger cell chose, the first cell alone gave (+4/+2) at 0.51 eV; (+2/+1) at 1.25 eV; (+1/0) at 1.31 eV. Not all of that is settled. A still larger cell might move (+3/+2) and (+2/+1) by up to as much again, either way.", "No negative state was found to be stable in the gap (though the crossing (0/−2) lies only 0.47 eV inside the conduction band).", "At a charge of 0, it has 4 O at 1.39 Å, where Ge had 4 O at 1.75 Å. At a charge of +1, with one unpaired electron and 89% of the atoms' spin on one O, it has 3 O at 1.29 Å, where Ge had 4 O at 1.75 Å (of which 1 O is now 2.57 Å away), and lies 0.7 Å off the site. At a charge of +2, it has 3 O at 1.27 to 1.30 Å, where Ge had 4 O at 1.75 Å (of which 1 O is now 2.28 Å away), and lies 0.8 Å off the site, and one O atom has moved 2.4 Å off its site, and two O have formed a bond of 1.42 Å. At a charge of +3, with one unpaired electron and 90% of the atoms' spin on two O, it has 3 O at 1.28 Å, where Ge had 4 O at 1.75 Å (of which 1 O is now 4.34 Å away), and lies 0.7 Å off the site, and one O atom has moved 2.1 Å away from the defect's site, and two O have formed a bond of 1.33 Å.", "The following capture's numbers are only for information, and aren't settled, since the energy of one of its two charges isn't. At a charge of +1 the defect can capture an electron from the conduction-band bottom, which frees 4.22 eV. The atoms then move, by 6.8 amu^½ Å in mass-weighted distance, and give 2.27 eV to phonons, so the emission peaks at 1.95 eV. Of that relaxation, 0.31 eV is the correction for the cell's size, mostly for the ions' polarisation beyond it. The motion and its forces are only those within the cell. By the forces that set off that motion, the phonons' mean energy is 45 meV, and so the Huang–Rhys factor is 50. That makes the band 0.75 eV wide at half its height in the cold, and 0.90 eV at 300 K. The two states' parabolas cross 0.42 eV up, which is the classical barrier to capture without light. Any error in HSE06's gap passes into these energies.", "At a charge of +3 the last hole lies on the host, is repelled by the defect, and is bound by less than the valence-band top moves from r²SCAN to HSE06, so that charge isn't counted. At a charge of +1, but for the move of the valence-band top to HSE06's, holes are bound hardly more deeply than in the perfect crystal, if at all, and may lie on the host. So that charge isn't counted. Whether a charge more positive than 0 is stable isn't known, since that turns on an energy that this method can't give.", "These numbers aren't settled, and are only for information. With the Fermi level at the valence-band top, the formation energy came out at −0.26 eV at a charge of +4, −1.06 eV at +3, −0.30 eV at +2 and 0.66 eV at +1. Counted from the valence-band top, the runs put the level (+3/+2) at 0.76 eV, the level (+2/+1) at 0.95 eV and the level (+1/0) at 1.27 eV.", "O₂ is taken as no richer than at 1000 K and 1 bar, and all else is at 0 K.", "HSE06 often makes so wide a gap too narrow, by a few tenths of an eV or, in the widest, by over 2 eV, so levels may lie further from one edge or both than is given, and one just inside the true gap may be missed. The edges' error also passes into the formation energies of charged states, and of those with a shallow or localised carrier.", "The chemical potentials rest on energies at 0 K in r²SCAN, by our DFT code, of the elements, the host and any competing phases, each relaxed within its symmetry and searched for lower magnetic states in small cells. Those phases were picked from lists of known and predicted crystals by earlier calculations and learned potentials' estimates, so one may have been missed. Unmeasured cells that seem to be only the host with a little of the guest weren't counted.", "The formation energy depends only on the difference between the two chemical potentials, and other pairs may give the same.", "The potentials depend on a compound that is made of molecules, and is counted as a solid at 0 K. If it's a gas in a real growth, the defect's cost could differ by an eV or more.", "Between the charges +3 and +2 this C's Bader charge changes by only 0.01 e, so the carriers that make that difference probably lie mostly on the host's atoms.", "Between the charges +2 and +1 this C's Bader charge changes by only 0.03 e, so the carriers that make that difference probably lie mostly on the host's atoms."], "on HSE06": ["Our DFT code then relaxed the perfect cell and seven of the defect's structures in HSE06, on the same lattice. The perfect cell's atoms moved by up to 0.06 Å, which gained 0.80 eV, and the defect's structures were given the same moves beforehand. The valence-band top and the gap of 5.58 eV are HSE06's by our DFT code for the crystal's own cell, whose atoms were relaxed likewise, but on a k-mesh and with its symmetry kept. That widened the gap by 0.10 eV.", "The study in r²SCAN has these doubts. At a charge of +3 the last hole lies on the host, is repelled by the defect, and is bound by less than the valence-band top moves from r²SCAN to HSE06, so that charge isn't counted. At a charge of +1, but for the move of the valence-band top to HSE06's, holes are bound hardly more deeply than in the perfect crystal, if at all, and may lie on the host. So that charge isn't counted. Whether a charge more positive than 0 is stable isn't known, since that turns on an energy that this method can't give. The hybrid started only from its structures, so a level beside a charge of +1 isn't settled here either.", "A charge of +3 isn't counted, since in r²SCAN the last carrier at +3 lies on the host, and is repelled by the defect.", "At each structure's end our DFT code searched for a lower electronic state, with the net spin free. The atoms were held in that search, so it can miss a state that is lower only once they have moved. For the states that count it found none more than 0.03 eV lower.", "With r²SCAN, VASP also relaxed the states that are stable or nearly so in a larger supercell, of 162 atoms whose images lie 14.3 Å apart, and corrected them likewise. That changed their energies by +1.34 eV at +4, +0.02 eV at +3, +0.28 eV at +2, −0.01 eV at +1 and −0.05 eV at 0. HSE06 wasn't run in that cell, and its energies at those charges are given the same changes. A still larger cell might move a level by up to as much again, either way. Any other charge takes the change of the nearest one that was repeated without a trapped carrier, or of that one's earlier structure where the larger cell chose another. Where its own hole is spread and not trapped, that state takes the change of the one without it.", "As the Fermi level rises through the gap, the defect's charge seems to go from +3 to +2, then +1, then 0. (+3/+2) isn't settled, and came out 0.70 eV above the valence-band top and 4.89 eV below the conduction-band bottom. (+2/+1) isn't settled, and came out 1.15 eV above the valence-band top and 4.43 eV below the conduction-band bottom. (+1/0) isn't settled, and came out 1.29 eV above the valence-band top and 4.29 eV below the conduction-band bottom. No negative state was found to be stable in the gap.", "Counting from the valence-band top, the study from r²SCAN's energies, in HSE06's gap of 5.49 eV on r²SCAN's structure, has (+3/+2) at 0.76 eV; (+2/+1) at 0.95 eV; (+1/0) at 1.27 eV. Not all of that study's levels are settled.", "At a charge of 0, it has 4 O at 1.39 Å, where Ge had 4 O at 1.72 Å. At a charge of +1, with one unpaired electron and 91% of the atoms' spin on one O, it has 3 O at 1.28 Å, where Ge had 4 O at 1.72 Å (of which 1 O is now 2.57 Å away), and lies 0.7 Å off the site. At a charge of +2, it has 3 O at 1.25 to 1.30 Å, where Ge had 4 O at 1.72 Å (of which 1 O is now 2.26 Å away), and lies 0.8 Å off the site, and one O atom has moved 2.3 Å off its site, and two O have formed a bond of 1.40 Å. At a charge of +3, with one unpaired electron and 94% of the atoms' spin on two O, it has 3 O at 1.28 Å, where Ge had 4 O at 1.72 Å (of which 1 O is now 4.35 Å away), and lies 0.7 Å off the site, and one O atom has moved 2.1 Å away from the defect's site, and two O have formed a bond of 1.29 Å.", "At a charge of +4 it can rearrange, but the best such structure that was found misses being stable by 0.73 eV where it comes nearest: it has 3 O at 1.23 to 1.35 Å, where Ge had 4 O at 1.72 Å (of which 1 O is now 2.29 Å away), and lies 1.0 Å off the site, and one O atom has moved 3.5 Å off its site, and two O have formed a bond of 1.38 Å.", "The defect's own relaxation in HSE06 gained 0.33 eV at +4, 0.27 eV at +3, 0.17 eV at +2, 0.07 eV at +1, 0.09 eV at 0 and 0.16 eV at −2.", "The following capture's numbers are only for information, and aren't settled, since its level isn't. At a charge of +1 the defect can capture an electron from the conduction-band bottom, which frees 4.29 eV. The atoms then move, by 7.0 amu^½ Å in mass-weighted distance, and give 2.46 eV to phonons, so the emission peaks at 1.84 eV. Of that relaxation, 0.32 eV is the correction for the cell's size, mostly for the ions' polarisation beyond it. The motion and its forces are only those within the cell. By the forces that set off that motion, the phonons' mean energy is 47 meV, and so the Huang–Rhys factor is 52. That makes the band 0.80 eV wide at half its height in the cold, and 0.94 eV at 300 K. The two states' parabolas cross 0.34 eV up, which is the classical barrier to capture without light. Any error in HSE06's gap passes into these energies.", "HSE06 often makes so wide a gap too narrow, by a few tenths of an eV or, in the widest, by over 2 eV, so levels may lie further from one edge or both than is given, and one just inside the true gap may be missed.", "The search can miss holes that are trapped on separate anions, and the hybrid was given a further start for them only where its notes say so, on one choice of atoms. So a state with several holes may lie lower than any here, by some tenths of an eV or more, which would move or add levels on the valence band's side.", "At a charge of +2, some of the holes are in a bond between the host's own O atoms. In HSE06 the lowest such bond that we found in the perfect crystal, calculated likewise, has its own level (+2/0) 0.27 eV above the valence-band top."], "on DD-RSH-CAM": ["Our DFT code then relaxed the perfect cell and seven of the defect's structures in DD-RSH-CAM, on the same lattice. The perfect cell's atoms moved by up to 0.12 Å, which gained 3.32 eV, and the defect's structures were given the same moves beforehand. The valence-band top and the gap of 8.38 eV are DD-RSH-CAM's by our DFT code for the crystal's own cell, whose atoms were relaxed likewise, but on a k-mesh and with its symmetry kept. That widened the gap by 0.43 eV. DD-RSH-CAM's share of exact exchange falls from 100% at short range to 34% at long range, which is the inverse of the crystal's electronic permittivity, and is half way between at 0.3 Å.", "The study in r²SCAN has these doubts. At a charge of +3 the last hole lies on the host, is repelled by the defect, and is bound by less than the valence-band top moves from r²SCAN to HSE06, so that charge isn't counted. At a charge of +1, but for the move of the valence-band top to HSE06's, holes are bound hardly more deeply than in the perfect crystal, if at all, and may lie on the host. So that charge isn't counted. Whether a charge more positive than 0 is stable isn't known, since that turns on an energy that this method can't give. The hybrid started only from its structures, so a level beside a charge of +1 isn't settled here either.", "A charge of +4 or +3 isn't counted, since in r²SCAN the last carrier at +3 lies on the host, and is repelled by the defect.", "At each structure's end our DFT code searched for a lower electronic state, with the net spin free. The atoms were held in that search, so it can miss a state that is lower only once they have moved. For the states that count it found none more than 0.03 eV lower.", "With r²SCAN, VASP also relaxed the states that are stable or nearly so in a larger supercell, of 162 atoms whose images lie 14.3 Å apart, and corrected them likewise. That changed their energies by +1.34 eV at +4, +0.02 eV at +3, +0.28 eV at +2, −0.01 eV at +1 and −0.05 eV at 0. DD-RSH-CAM wasn't run in that cell, and its energies at those charges are given the same changes. A still larger cell might move a level by up to as much again, either way. Any other charge takes the change of the nearest one that was repeated without a trapped carrier, or of that one's earlier structure where the larger cell chose another. Where its own hole is spread and not trapped, that state takes the change of the one without it.", "As the Fermi level rises through the gap, the defect's charge seems to go from +4 to +3, then +2, then +1, then 0, then −2. (+4/+3) isn't settled, and came out 0.98 eV above the valence-band top and 7.39 eV below the conduction-band bottom. (+3/+2) isn't settled, and came out 2.27 eV above the valence-band top and 6.11 eV below the conduction-band bottom. (+2/+1) isn't settled, and came out 2.51 eV above the valence-band top and 5.87 eV below the conduction-band bottom. (+1/0) isn't settled, and came out 3.25 eV above the valence-band top and 5.12 eV below the conduction-band bottom. (0/−2) isn't settled: at a charge of −1, its hole might trap itself in so polar a crystal, and no distortion that would trap it was calculated. Whatever that state's energy, the charges 0 and −2 cross 8.21 eV above the valence-band top and 0.17 eV below the conduction-band bottom. The charge of 0 may not be stable at all, since the state at a charge of −1 may lie lower.", "Counting from the valence-band top, the study from r²SCAN's energies, in HSE06's gap of 5.5 eV, has (+3/+2) at 0.76 eV; (+2/+1) at 0.95 eV; (+1/0) at 1.27 eV. That puts (+3/+2) 4.72 eV, (+2/+1) 4.53 eV and (+1/0) 4.22 eV below HSE06's conduction-band bottom. Not all of that study's levels are settled.", "At a charge of 0, it has 4 O at 1.37 Å, where Ge had 4 O at 1.70 Å. At a charge of +1, with one unpaired electron and 93% of the atoms' spin on one O, it has 3 O at 1.26 Å, where Ge had 4 O at 1.70 Å (of which 1 O is now 2.56 Å away), and lies 0.7 Å off the site. At a charge of +2, it has 3 O at 1.24 to 1.28 Å, where Ge had 4 O at 1.70 Å (of which 1 O is now 2.23 Å away), and lies 0.8 Å off the site, and one O atom has moved 2.4 Å off its site, and two O have formed a bond of 1.37 Å. At a charge of −2, it has 3 O at 1.19 to 1.33 Å, where Ge had 4 O at 1.70 Å (of which 1 O is now 2.82 Å away), and lies 1.1 Å off the site, and one O atom has moved 1.4 Å off its site. At a charge of +3, with one unpaired electron and 96% of the atoms' spin on two O, it has 3 O at 1.26 Å, where Ge had 4 O at 1.70 Å (of which 1 O is now 4.42 Å away), and lies 0.7 Å off the site, and one O atom has moved 2.2 Å away from the defect's site, and two O have formed a bond of 1.25 Å.", "The defect's own relaxation in DD-RSH-CAM gained 1.46 eV at +4, 0.88 eV at +3, 0.66 eV at +2, 0.16 eV at +1, 0.19 eV at 0 and 0.43 eV at −2.", "The following capture's numbers are only for information, and aren't settled, since its level isn't. At a charge of +1 the defect can capture an electron from the conduction-band bottom, which frees 5.12 eV. The atoms then move, by 7.3 amu^½ Å in mass-weighted distance, and give 2.71 eV to phonons, so the emission peaks at 2.41 eV. Of that relaxation, 0.33 eV is the correction for the cell's size, mostly for the ions' polarisation beyond it. The motion and its forces are only those within the cell. By the forces that set off that motion, the phonons' mean energy is 49 meV, and so the Huang–Rhys factor is 56. That makes the band 0.86 eV wide at half its height in the cold, and 1.00 eV at 300 K. The two states' parabolas cross 0.54 eV up, which is the classical barrier to capture without light. Any error in DD-RSH-CAM's gap passes into these energies.", "In our tests on oxides of Zn, Cd or main-group metals, DD-RSH-CAM's gap was usually wider than the measured one, in nine of them by 0.7 eV on average. So this gap may be too wide, and levels may lie nearer one edge or both than is given.", "The search can miss holes that are trapped on separate anions, and the hybrid was given a further start for them only where its notes say so, on one choice of atoms. So a state with several holes may lie lower than any here, by some tenths of an eV or more, which would move or add levels on the valence band's side.", "At a charge of +2, some of the holes are in a bond between the host's own O atoms. In DD-RSH-CAM the lowest such bond that we found in the perfect crystal, calculated likewise, has its own level (+2/0) 1.80 eV above the valence-band top."]}, "run_times": ["HSE06 single point, with a search for lower states, in our DFT code, 2 runs (72 atoms): 149 to 219 s each on 8 vCPUs (AMD EPYC).", "HSE06 relaxation, with a search for lower states, in our DFT code, 8 runs (72 atoms): 507 to 1,990 s each on 8 vCPUs (AMD EPYC, Intel Xeon).", "HSE06 band edges of the host in our DFT code (9 atoms): 13 s on 16 vCPUs (AMD EPYC).", "HSE06 relaxation of the host's own cell in our DFT code (9 atoms): 27 s on 8 vCPUs (AMD EPYC).", "HSE06 band edges of the host in our DFT code (9 atoms): 71 s on 8 vCPUs (Intel Xeon).", "DD-RSH-CAM single point, with a search for lower states, in our DFT code, 2 runs (72 atoms): 319 to 637 s each on 8 vCPUs (Intel Xeon).", "DD-RSH-CAM relaxation, with a search for lower states, in our DFT code, 9 runs (72 atoms): 417 to 4,663 s each on 8 vCPUs (AMD EPYC, Intel Xeon).", "DD-RSH-CAM band edges of the host in our DFT code (9 atoms): 24 s on 16 vCPUs (AMD EPYC).", "DD-RSH-CAM relaxation of the host's own cell in our DFT code (9 atoms): 123 s on 8 vCPUs (Intel Xeon).", "DD-RSH-CAM band edges of the host in our DFT code (9 atoms): 52 s on 8 vCPUs (Intel Xeon).", "HSE06 single point of a reference in our DFT code, 2 runs (2 to 4 atoms): 20 to 24 s each on 8 vCPUs (AMD EPYC).", "r²SCAN single point, with a search for lower states, in our DFT code, 5 runs (72 atoms): 35 to 227 s each on 8 vCPUs (AMD EPYC, Intel Xeon).", "r²SCAN single point of a reference in our DFT code, 2 runs (2 to 4 atoms): 4 s each on 8 vCPUs (AMD EPYC).", "G₀W₀ of the host in our DFT code (9 atoms): 6 s on 16 vCPUs (AMD EPYC).", "G₀W₀ of a doped supercell in our DFT code, 2 runs (72 atoms): 54 to 55 s each on 16 vCPUs (Intel Xeon)."]}